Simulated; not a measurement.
{"fragment": "NH3", "formula": "H3N", "covered_by": "(Cp)*, 2 in the cell, or 1.3 a nm²", "abbreviations": {"Cp": "cyclopentadienyl, C5H5"}, "face": "Ru(0001)", "about": "Part of a network of reactions for the thermal atomic layer deposition of Ru on itself. The slab was cut from the crystal at rev-vdW-DF2's lattice (a = 2.711, c = 4.276 Å), and is 6.4 Å thick, with its lowest 50% of atoms held. In rev-vdW-DF2's tests of this slab with Cl, CO and an adatom, a finer k-mesh than the energies' moved an energy of adsorption by up to 0.01 eV (0.5%), a wider cell (where the site was the same) by 0.01 eV (0.6%), and more held layers by 0.07 eV (3.3%), where the percentages are of those energies' mean size.", "method": "Plane-wave PAW DFT in our DFT code. rev-vdW-DF2 made the structures and vibrations, from starts that learned potentials proposed, and r²SCAN+rVV10, optB88-vdW and RPBE are single points on those structures. optB88-vdW is close kin to rev-vdW-DF2, so their agreement shows little. RPBE has no dispersion, so it binds large fragments too weakly, to the slab and to each other. A star marks what is adsorbed. Energies are electronic, with no zero-point energy unless they say so. PET-MAD ran with D3 dispersion. The slab is Ru100, with its lowest 50 atoms held, in a cell of 1.59 nm² by 22.5 Å, with a dipole correction. Its k-mesh is 2×2 shifted for structures and 3×3 shifted for energies, which are extrapolated from a Gaussian smearing of 0.2 eV. Each energy had a search for lower electronic states. rev-vdW-DF2's also tested for a magnet, and the other methods have spin only where it found one. In a bond or a structure the slab's atoms are marked (s) and the layer's (l), and z is from the slab's highest atom under the layer alone. Atoms count as bonded within 1.22 times the sum of their covalent radii plus 0.1 Å, and hollows of different stacking aren't told apart. Wavenumbers are with the slab held still, so by the reduced mass the stretch of a bond to one of its atoms is too low, by up to about half where that atom is much the lighter. The layer is held still too, so the stretch of a heavy atom's bond to one of its light atoms can be several times too low. The layer's copies are spectators, and whatever the equation names is added to them. Every structure has that same count, which stay whole on the slab but are arranged anew, and its energy is taken against the layer alone, as its own search arranged it, which needn't be the lowest way. What is added can squeeze the spectators into the rest of a small cell, which can cost more than on a wide face at this coverage. Only a metal atom that is added, bare or in a complex, may bond to spectators, and not if one of its ligands is their like. Any other bond to one counts as another species, and so as another step. Whether such a layer would form, or last at a process's temperature, isn't tested here.", "the_layer_alone_in_rev-vdW-DF2": {"copies_by_their_bonds": {"C to 1 Ru (×5)": 2}}, "known_errors": ["Against 9 binding energies of H, O and small molecules on Ru, Rh and Ir, derived from measurements, the mean absolute error was 0.33 eV (29% of the mean size) in rev-vdW-DF2, 0.49 (43%) in r²SCAN+rVV10, 0.33 (29%) in optB88-vdW and 0.29 (25%) in RPBE. In rev-vdW-DF2, all of them were too strong. RPBE's error is mostly that of NH₃ and two alkanes, which it binds too weakly or not at all. In rev-vdW-DF2, 7 differences between them of over 0.2 eV (0.61 on average) were 25% off, and 100% had the right sign. So rev-vdW-DF2 missed our pass mark (0.2 eV and 25%, with differences under 50% off and 85% right in sign). Trends between faces are barely tested. No measured case had a halogen, a precursor or a large ligand, or was on Mo or a compound.", "That check is of clean faces. Among spectators only two values were checked, water's binding among O on Ru and CO's barrier to burning among O on Rh (with 0.44 of a layer, against the measured 0.5), and the mean absolute error was 0.18 eV (20% of the mean size) in rev-vdW-DF2, 0.33 (37%) in r²SCAN+rVV10, 0.18 (21%) in optB88-vdW and 0.27 (30%) in RPBE. These are too few for a pass.", "A lower arrangement may exist. A fragment that is no step's reactant has seldom had such a start.", "Of 161 random states and tops on covered faces, a search twice as long from another seed found one lower by over 0.1 eV for 29 (18%), by 1.12 eV at most, and only a higher one for 25. It found one for 1 of the 2 that had none.", "In 14 random cases with no spin in the narrower cells, VASP's r²SCAN+rVV10 gave the saddles' heights over their two ends within 0.008 eV of this program's on average (1.0% of their mean size), and 0.04 eV at worst."], "search": "The learned potential PET-MAD relaxed 69 starts, and then 32 changes to the lowest. Another learned potential relaxed the lowest again. DFT relaxed 4 of the proposed structures.", "reaction": "NH3(g) → NH3*", "its_energy_eV": {"covered": {"rev-vdW-DF2": -1.02, "r²SCAN+rVV10": -1.14, "optB88-vdW": -1.01, "RPBE": -0.47, "range": "0.67 eV, 74% of their mean size (0.13 eV without RPBE)", "signs": "agree"}, "clean": {"rev-vdW-DF2": -1.19, "r²SCAN+rVV10": -1.3, "optB88-vdW": -1.17, "RPBE": -0.64}}, "rise_from_the_clean_face_eV": {"rev-vdW-DF2": 0.16, "r²SCAN+rVV10": 0.17, "optB88-vdW": 0.16, "RPBE": 0.18, "range": "0.02 eV, 12% of their mean size (0.01 eV without RPBE)", "signs": "agree"}, "in_rev-vdW-DF2": {"bonded": "N to 1 Ru", "bonded_on_the_clean_face": "N to 1 Ru", "bonds_to_the_slab_Å": {"N1–Ru(s)": [2.2]}, "own_bonds_Å": {"N1–H2": 1.02, "N1–H3": 1.02, "N1–H4": 1.02}, "bader_charge_e": 0.11, "bader_charges_e": {"N1": -1.02, "H2": 0.38, "H3": 0.38, "H4": 0.37}, "work_function_eV": {"the_layer_alone": 4.33, "with_it": 3.92}, "wavenumbers_cm-1": "95 114 117 341 570 577 1117 1568 1574 3294 3420 3425", "to_the_nearest_spectators_Å": ["H4–H(l) 3.14", "H4–H(l) 4.65"], "structure_Å": "N1 0.00 0.00 2.17; H2 0.80 -0.54 2.53; H3 0.09 0.97 2.48; H4 -0.87 -0.39 2.54; Ru(s) -0.02 -0.07 -0.04; H(l) -0.46 -3.50 2.50; H(l) -4.91 -2.68 2.30"}, "notes": ["Some of the clean face's values are from a cell of another width."], "run_times": ["a search for a fragment's layers with the learned potential PET-MAD (180 atoms): 3,117 s on 16 vCPUs (AMD EPYC).", "anneals by molecular dynamics, and relaxations with a learned potential, and not DFT (120 atoms): 111 s on one shared H100.", "relaxations with a learned potential, and not DFT, 2 runs (120 to 124 atoms): 2 s each on one shared H100.", "rev-vdW-DF2 relaxation of a slab in our DFT code, 8 runs (120 to 124 atoms): 376 to 1,151 s each on 16 vCPUs (AMD EPYC, Intel Xeon).", "rev-vdW-DF2 single point on a slab in our DFT code, with a search for lower electronic states, 4 runs (120 to 124 atoms): 217 to 2,577 s each on 16 vCPUs (AMD EPYC, Intel Xeon).", "a search for a fragment's poses with the learned potential PET-MAD (104 atoms): 155 s on 16 vCPUs (Intel Xeon).", "a search for a fragment's poses among spectators with the learned potential PET-MAD (124 atoms): 247 s on 16 vCPUs (Intel Xeon).", "r²SCAN+rVV10 single point on a slab in our DFT code, with a search for lower electronic states, 2 runs (120 to 124 atoms): 407 to 756 s each on 16 vCPUs (AMD EPYC, Intel Xeon).", "optB88-vdW single point on a slab in our DFT code, with a search for lower electronic states, 2 runs (120 to 124 atoms): 198 to 274 s each on 16 vCPUs (Intel Xeon).", "RPBE single point on a slab in our DFT code, with a search for lower electronic states, 2 runs (120 to 124 atoms): 87 to 118 s each on 16 vCPUs (AMD EPYC, Intel Xeon).", "rev-vdW-DF2 force constants of an adsorbate by finite differences in our DFT code (124 atoms): 1,009 s on 16 vCPUs (AMD EPYC)."]}